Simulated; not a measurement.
{"subject": "A step of wet etching: the Si–O bond of SiF₃–OSiH₃, attacked in water by water, helped by H₂SO₄, with 3 further water molecules", "context": "The cluster is a free molecule that stands for one site of SiO₂, with no lattice to hold it. The etchant is met in hot sulfuric acid. Clusters and etchants are crossed systematically, so this needn't be a workable etch, and one step's rate isn't a film's etch rate.", "cluster_smiles": "F[Si:1](F)(F)[O:2][SiH3]", "etchant_smiles": "[OH2:3].OS(O)(=O)=O", "numbered_atoms": "1 is the centre, 2 leaves it, and 3 or an atom like it attacks. Protons on N, O, S and halogens are free to move, so the names are of the starting forms.", "total_charge": 0, "method": {"search": "A learned potential (OrbMol-v2), with a correction for the solvent that we fitted to DFT, searched at random for the complexes, intermediates and saddles, with protons passing directly or by way of the other molecules. It kept only paths on which the named etchant breaks the named bond, though a water may bind the centre too, and which leave the cluster's other bonds whole. So an attack by another of the molecules, on another bond or on a capping group may be faster. Most of that search ran on a quicker network that we taught to copy the potential, which then refined the lowest. All structures are closed shells, so no path by way of radicals, or of the solid's own electrons and holes, was searched.", "structures_and_vibrations": "B3LYP-D4 in PySCF, in a C-PCM continuum of water with SMD's radii (but at least 2 Å for metals), then converged the lowest candidates, followed each saddle downhill to both its ends by relaxations in short steps, and gave the vibrations, by differences of its forces. Its basis is def2-SVP on H to F, and def2-TZVP on heavier atoms without the main groups' f functions, with diffuse functions on N, chalcogens and halogens. Every structure, vibration and energy here is from DFT or beyond. ", "energies": "Final energies are single points by PySCF, in the def2-TZVPD basis with density fitting, in SMD's continuum of water at 25 °C, with SMD18's radii for Br and I and at least 2 Å for each metal. Elements past Kr have def2's scalar-relativistic core potentials, and there is no other relativity, no spin–orbit coupling and no counterpoise correction. The second continuum is C-PCM, with 1.2 times the van der Waals radii (1.32 Å for H, and at least 2.4 Å for metals) and no surface tensions. The values in a vacuum are on the same structures. There most ions with two or more negative charges don't bind their last electrons, which only the basis holds in. CCSD(T) is a composite estimate of its basis limit in a vacuum, with ωB97M-V's solvation energy added: Hartree–Fock in quadruple zeta, MP2's correlation extrapolated from triple and quadruple zeta (both by PySCF), and Psi4's DLPNO-CCSD(T) less its local MP2 in triple zeta, with its normal cut-offs, but for a tight one on pairs and looser ones on triples. The bases are jun-cc-pV(n+d)Z for H, B to F and Al to Cl, cc-pwCVnZ for the d block, and aug-cc-pwCVnZ less its highest diffuse shell for the heavier p block, with core potentials from Cu on. The d block's outer cores and the heavier p block's d shells are correlated, and other cores are frozen. On 14 small reactions of ours, the local approximation was 0.014 eV (0.6% of their mean size) from canonical CCSD(T) on average, and at most 0.04 eV (3%), and bound every complex a little too weakly.", "charges_and_bond_orders": "Charges, Wiberg's bond orders (both in intrinsic atomic orbitals) and frontier levels are ωB97M-V's in SMD. Atoms are numbered by their lines in that point's own structure, and angles are in degrees.", "free_energies": "A free energy adds to each method's energy the zero-point and thermal terms of a rigid rotor and harmonic oscillator, with Grimme's free-rotor entropy for soft modes, at 1 mol/L. Each state is the lowest arrangement that was found for it, with no symmetry number or entropy of conformers, so values are for one bond. Changes of conformer and of hydrogen bonds, the moves of protons away from an intermediate's centre or within the reactants' and products' complexes, and a metal's uptake of water are all taken to be fast.", "barriers_and_rates": "The barrier is the largest rise in free energy along the path, from the separate reactants, their complex, or any intermediate that is reached before that rise's top. B3LYP-D4, with estimated thermal terms, judges which minima off the path are so reached. But where such a minimum seemed deep enough to raise the barrier, and its way in lay within about 30 kJ/mol of that top, ωB97M-V at 25 °C settles it for all methods. Every method's barrier is along the path that is lowest by ωB97M-V, which needn't be its own lowest. Rates are Eyring's, with no tunnelling or recrossing. The continuum is that of pure water at 25 °C at every temperature, which is a rough stand-in for a hot or concentrated bath, and its own entropy is counted in the energy. Bringing molecules together costs a gas's entropy here, so a barrier from the separate reactants probably grows too fast with temperature, by roughly 15 kJ/mol in 100 K, and these rates give no reliable activation energy."}, "known_errors": "These calculations missed their check against measurements, in every method. On 31 measured rates of molecules in water, ωB97M-V's barriers are 13 kJ/mol (17%) off on average, which is over a hundredfold in rate. It orders 49 of 53 clearly different pairs of molecules' rates rightly, but its differences are about as far off as the measured ones are large. Against 19 etch rates of Si, Ge and their compounds, each taken as one site's barrier, it's 27 kJ/mol (30%) off, and orders only 16 of 21 clear pairs rightly, so it doesn't predict selectivities. Its 22 activation energies are 30 kJ/mol (51%) too low on average. No molecule tested an oxidation, fluoride's attack on Si, or any bond of Si or Ge but Si–O, and nothing tested HfO₂, ZrO₂, a low-k film or any III–V compound but AlN. For Si–O bonds, ωB97M-V's barriers are 13 kJ/mol (19%) too high on average for four methylsiloxanes with H₃O⁺ and OH⁻, but 30 (30%) too low against six etch rates of silica. Water's own path also runs in such a bath, so a barrier above water's doesn't mean that this etchant slows the step. In our own tests, three new searches in place of the one, with an earlier and less thorough way of following them up, moved 102 barriers by 4 kJ/mol (6%) on average, 13 of them by over 10, and by at most 26. Converging and vibrating the structures again in a triple-zeta basis on every atom moved 21 smaller cases' barriers by 1.2 kJ/mol (1.4%) on average, and by at most 4. The forces leave out the grid's response. Adding it, on a finer grid, moved 34 structures' free energies by 0.3 kJ/mol on average (0.4% of a typical barrier), and by at most 3.", "separate_reactants": {"about": "The zero of every level is the cluster alone at 1 mol/L, and the etchant together with its waters at 1 mol/L, each in the continuum. That leaves out the coming together of HSO₄⁻ and H₃O⁺ from a dilute bath, whose free energy is +13 kJ/mol by ωB97M-V at 1 mol/L, from three waters round each.", "cluster": {"centre": "Si2", "centre's_charge": 2.16, "centre's_neighbours": [{"atoms": "Si2–O5", "group": "O(Si), which leaves", "length_ang": 1.569, "bond_order": 0.81, "charge": -1.02, "hydrogen_bonds_accepted": 0}, {"atoms": "Si2–F1", "group": "F", "length_ang": 1.585, "bond_order": 0.66, "charge": -0.57, "hydrogen_bonds_accepted": 0, "angle_from_the_leaving_atom": 112}, {"atoms": "Si2–F3", "group": "F", "length_ang": 1.586, "bond_order": 0.66, "charge": -0.57, "hydrogen_bonds_accepted": 0, "angle_from_the_leaving_atom": 112}, {"atoms": "Si2–F4", "group": "F", "length_ang": 1.586, "bond_order": 0.66, "charge": -0.57, "hydrogen_bonds_accepted": 0, "angle_from_the_leaving_atom": 112}], "highest_filled_eV": -11.712, "lowest_empty_eV": 0.612}, "etchant_with_its_waters": {"molecules": "HSO₄⁻ + H₃O⁺ + 3 H₂O", "highest_filled_eV": -10.392}}, "mechanism": "associative: the centre takes a new group, and the bond breaks afterwards", "lowest_path_found": [{"point": "the reactants' complex", "molecules": "Si₂H₃OF₃ + HSO₄⁻ + H₃O⁺ + 3 H₂O", "free_energy_at_25_C_kJ_per_mol": {"ωB97M-V": 26.7, "PBE0-D3(BJ)": 30.7, "r²SCAN-D4": 25.8, "LC-ωPBE-D3(BJ)": 29.4, "ωB97M-V in C-PCM": 28.6}, "energy_without_thermal_terms_by_ωB97M-V_kJ_per_mol": -29.8, "centre": "Si2", "centre's_charge": 2.12, "centre's_neighbours": [{"atoms": "Si2–O5", "group": "O(Si), which leaves", "length_ang": 1.578, "bond_order": 0.8, "charge": -1.02, "hydrogen_bonds_accepted": 0}, {"atoms": "Si2–F1", "group": "F", "length_ang": 1.594, "bond_order": 0.65, "charge": -0.58, "hydrogen_bonds_accepted": 0, "angle_from_the_leaving_atom": 108}, {"atoms": "Si2–F3", "group": "F", "length_ang": 1.585, "bond_order": 0.66, "charge": -0.57, "hydrogen_bonds_accepted": 0, "angle_from_the_leaving_atom": 115}, {"atoms": "Si2–F4", "group": "F", "length_ang": 1.585, "bond_order": 0.66, "charge": -0.56, "hydrogen_bonds_accepted": 0, "angle_from_the_leaving_atom": 115}]}, {"point": "saddle 1", "what": "Between the two ends of its descents, Si2–O13 forms.", "unstable_mode_per_cm": "102i", "that_mode_mostly_changes": ["Si2–O13"], "free_energy_at_25_C_kJ_per_mol": {"ωB97M-V": 45.2, "PBE0-D3(BJ)": 50.7, "r²SCAN-D4": 46.5, "LC-ωPBE-D3(BJ)": 49.2, "ωB97M-V in C-PCM": 53.7}, "energy_without_thermal_terms_by_ωB97M-V_kJ_per_mol": -18.9, "centre": "Si2", "centre's_charge": 2.08, "centre's_neighbours": [{"atoms": "Si2–O5", "group": "O(Si), which leaves", "length_ang": 1.588, "bond_order": 0.77, "charge": -1.02, "hydrogen_bonds_accepted": 0}, {"atoms": "Si2–F1", "group": "F", "length_ang": 1.6, "bond_order": 0.64, "charge": -0.58, "hydrogen_bonds_accepted": 0, "angle_from_the_leaving_atom": 120}, {"atoms": "Si2–F3", "group": "F", "length_ang": 1.625, "bond_order": 0.6, "charge": -0.6, "hydrogen_bonds_accepted": 0, "angle_from_the_leaving_atom": 102}, {"atoms": "Si2–F4", "group": "F", "length_ang": 1.6, "bond_order": 0.64, "charge": -0.58, "hydrogen_bonds_accepted": 0, "angle_from_the_leaving_atom": 119}, {"atoms": "Si2–O13", "group": "OH₂", "length_ang": 2.257, "bond_order": 0.22, "charge": -0.69, "hydrogen_bonds_accepted": 1, "angle_from_the_leaving_atom": 83}]}, {"point": "intermediate 1", "what": "an adduct", "molecules": "Si₂H₅O₂F₃ + HSO₄⁻ + H₃O⁺ + 2 H₂O", "free_energy_at_25_C_kJ_per_mol": {"ωB97M-V": 27.3, "PBE0-D3(BJ)": 30.1, "r²SCAN-D4": 23.1, "LC-ωPBE-D3(BJ)": 25.7, "ωB97M-V in C-PCM": 38.6}, "energy_without_thermal_terms_by_ωB97M-V_kJ_per_mol": -37.3, "centre": "Si2", "centre's_charge": 2.03, "centre's_neighbours": [{"atoms": "Si2–O5", "group": "O(Si), which leaves", "length_ang": 1.65, "bond_order": 0.69, "charge": -1.01, "hydrogen_bonds_accepted": 1}, {"atoms": "Si2–F1", "group": "F", "length_ang": 1.713, "bond_order": 0.48, "charge": -0.61, "hydrogen_bonds_accepted": 1, "angle_from_the_leaving_atom": 92}, {"atoms": "Si2–F3", "group": "F", "length_ang": 1.665, "bond_order": 0.54, "charge": -0.63, "hydrogen_bonds_accepted": 0, "angle_from_the_leaving_atom": 93}, {"atoms": "Si2–F4", "group": "F", "length_ang": 1.621, "bond_order": 0.62, "charge": -0.59, "hydrogen_bonds_accepted": 0, "angle_from_the_leaving_atom": 119}, {"atoms": "Si2–O14", "group": "OH₂", "length_ang": 1.732, "bond_order": 0.56, "charge": -0.71, "hydrogen_bonds_accepted": 0, "angle_from_the_leaving_atom": 123}]}, {"point": "saddle 2", "what": "Between the two ends of its descents, H25 moves from O14 to O15.", "unstable_mode_per_cm": "227i", "that_mode_mostly_changes": ["O15–H25", "O14–H25"], "free_energy_at_25_C_kJ_per_mol": {"ωB97M-V": 33.3, "PBE0-D3(BJ)": 33.8, "r²SCAN-D4": 25.5, "LC-ωPBE-D3(BJ)": 29.3, "ωB97M-V in C-PCM": 45.7}, "energy_without_thermal_terms_by_ωB97M-V_kJ_per_mol": -21.0, "note": "By ωB97M-V, with the thermal terms, it lies under a neighbouring minimum, and so is no barrier from that side.", "centre": "Si2", "centre's_charge": 2.02, "centre's_neighbours": [{"atoms": "Si2–O5", "group": "O(Si), which leaves", "length_ang": 1.638, "bond_order": 0.71, "charge": -1.02, "hydrogen_bonds_accepted": 0}, {"atoms": "Si2–F1", "group": "F", "length_ang": 1.737, "bond_order": 0.46, "charge": -0.59, "hydrogen_bonds_accepted": 1, "angle_from_the_leaving_atom": 90}, {"atoms": "Si2–F3", "group": "F", "length_ang": 1.68, "bond_order": 0.53, "charge": -0.63, "hydrogen_bonds_accepted": 0, "angle_from_the_leaving_atom": 95}, {"atoms": "Si2–F4", "group": "F", "length_ang": 1.625, "bond_order": 0.62, "charge": -0.59, "hydrogen_bonds_accepted": 0, "angle_from_the_leaving_atom": 120}, {"atoms": "Si2–O14", "group": "OH₂", "length_ang": 1.706, "bond_order": 0.59, "charge": -0.76, "hydrogen_bonds_accepted": 0, "angle_from_the_leaving_atom": 120}], "other_changing_bonds": [{"atoms": "O14–H25", "length_ang": 1.146, "bond_order": 0.47}, {"atoms": "O15–H25", "length_ang": 1.275, "bond_order": 0.35}], "other_imaginary_modes_counted_as_real_per_cm": ["13i"]}, {"point": "intermediate 2", "what": "an adduct", "molecules": "Si₂H₄O₂F₃⁻ + HSO₄⁻ + 2 H₃O⁺ + H₂O", "free_energy_at_25_C_kJ_per_mol": {"ωB97M-V": 39.6, "PBE0-D3(BJ)": 40.9, "r²SCAN-D4": 32.8, "LC-ωPBE-D3(BJ)": 38.3, "ωB97M-V in C-PCM": 50.9}, "energy_without_thermal_terms_by_ωB97M-V_kJ_per_mol": -24.9, "centre": "Si2", "centre's_charge": 2.01, "centre's_neighbours": [{"atoms": "Si2–O5", "group": "O(Si), which leaves", "length_ang": 1.683, "bond_order": 0.63, "charge": -0.98, "hydrogen_bonds_accepted": 1}, {"atoms": "Si2–F1", "group": "F", "length_ang": 1.722, "bond_order": 0.48, "charge": -0.61, "hydrogen_bonds_accepted": 1, "angle_from_the_leaving_atom": 89}, {"atoms": "Si2–F3", "group": "F", "length_ang": 1.689, "bond_order": 0.51, "charge": -0.63, "hydrogen_bonds_accepted": 0, "angle_from_the_leaving_atom": 91}, {"atoms": "Si2–F4", "group": "F", "length_ang": 1.629, "bond_order": 0.61, "charge": -0.59, "hydrogen_bonds_accepted": 0, "angle_from_the_leaving_atom": 119}, {"atoms": "Si2–O14", "group": "OH", "length_ang": 1.667, "bond_order": 0.68, "charge": -0.85, "hydrogen_bonds_accepted": 1, "angle_from_the_leaving_atom": 120}]}, {"point": "saddle 3", "what": "Between the two ends of its descents, H24 moves from O14 to O5.", "unstable_mode_per_cm": "410i", "that_mode_mostly_changes": ["O14–H24", "O5–H24"], "free_energy_at_25_C_kJ_per_mol": {"ωB97M-V": 45.8, "PBE0-D3(BJ)": 45.2, "r²SCAN-D4": 37.4, "LC-ωPBE-D3(BJ)": 41.5, "ωB97M-V in C-PCM": 54.8}, "energy_without_thermal_terms_by_ωB97M-V_kJ_per_mol": -10.7, "centre": "Si2", "centre's_charge": 2.02, "centre's_neighbours": [{"atoms": "Si2–O5", "group": "OH(Si), which leaves", "length_ang": 1.824, "bond_order": 0.46, "charge": -0.9, "hydrogen_bonds_accepted": 0}, {"atoms": "Si2–F1", "group": "F", "length_ang": 1.673, "bond_order": 0.55, "charge": -0.63, "hydrogen_bonds_accepted": 0, "angle_from_the_leaving_atom": 177}, {"atoms": "Si2–F3", "group": "F", "length_ang": 1.633, "bond_order": 0.59, "charge": -0.59, "hydrogen_bonds_accepted": 0, "angle_from_the_leaving_atom": 87}, {"atoms": "Si2–F4", "group": "F", "length_ang": 1.626, "bond_order": 0.6, "charge": -0.59, "hydrogen_bonds_accepted": 0, "angle_from_the_leaving_atom": 87}, {"atoms": "Si2–O13", "group": "OH", "length_ang": 1.655, "bond_order": 0.7, "charge": -0.87, "hydrogen_bonds_accepted": 1, "angle_from_the_leaving_atom": 89}], "other_changing_bonds": [{"atoms": "O5–H24", "length_ang": 1.172, "bond_order": 0.45}, {"atoms": "O14–H24", "length_ang": 1.248, "bond_order": 0.38}]}, {"point": "intermediate 3", "what": "an adduct", "molecules": "Si₂H₅O₂F₃ + HSO₄⁻ + H₃O⁺ + 2 H₂O", "free_energy_at_25_C_kJ_per_mol": {"ωB97M-V": 36.9, "PBE0-D3(BJ)": 39.2, "r²SCAN-D4": 35.0, "LC-ωPBE-D3(BJ)": 35.9, "ωB97M-V in C-PCM": 39.5}, "energy_without_thermal_terms_by_ωB97M-V_kJ_per_mol": -24.3, "centre": "Si2", "centre's_charge": 2.03, "centre's_neighbours": [{"atoms": "Si2–O5", "group": "OH(Si), which leaves", "length_ang": 1.879, "bond_order": 0.4, "charge": -0.84, "hydrogen_bonds_accepted": 0}, {"atoms": "Si2–F1", "group": "F", "length_ang": 1.622, "bond_order": 0.6, "charge": -0.58, "hydrogen_bonds_accepted": 0, "angle_from_the_leaving_atom": 85}, {"atoms": "Si2–F3", "group": "F", "length_ang": 1.656, "bond_order": 0.57, "charge": -0.62, "hydrogen_bonds_accepted": 0, "angle_from_the_leaving_atom": 177}, {"atoms": "Si2–F4", "group": "F", "length_ang": 1.629, "bond_order": 0.59, "charge": -0.57, "hydrogen_bonds_accepted": 1, "angle_from_the_leaving_atom": 86}, {"atoms": "Si2–O7", "group": "OH", "length_ang": 1.642, "bond_order": 0.73, "charge": -0.87, "hydrogen_bonds_accepted": 1, "angle_from_the_leaving_atom": 88}]}, {"point": "held point 1", "what": "No lower saddle was found for this part, in which Si2–O5 breaks. In its place this is the structure relaxed with Si2–O5 held apart, from which DFT falls to the bonded side when it's let go.", "force_left_on_that_bond_eV_per_ang": 0.04, "free_energy_at_25_C_kJ_per_mol": {"ωB97M-V": 44.9, "PBE0-D3(BJ)": 44.8, "r²SCAN-D4": 41.4, "LC-ωPBE-D3(BJ)": 47.0, "ωB97M-V in C-PCM": 49.8}, "energy_without_thermal_terms_by_ωB97M-V_kJ_per_mol": -11.1, "centre": "Si2", "centre's_charge": 2.14, "centre's_neighbours": [{"atoms": "Si2–O5", "group": "OH(Si), which leaves", "length_ang": 3.369, "bond_order": 0, "charge": -0.92, "hydrogen_bonds_accepted": 0}, {"atoms": "Si2–F1", "group": "F", "length_ang": 1.582, "bond_order": 0.66, "charge": -0.56, "hydrogen_bonds_accepted": 0, "angle_from_the_leaving_atom": 67}, {"atoms": "Si2–F3", "group": "F", "length_ang": 1.588, "bond_order": 0.66, "charge": -0.57, "hydrogen_bonds_accepted": 0, "angle_from_the_leaving_atom": 168}, {"atoms": "Si2–F4", "group": "F", "length_ang": 1.584, "bond_order": 0.66, "charge": -0.56, "hydrogen_bonds_accepted": 0, "angle_from_the_leaving_atom": 68}, {"atoms": "Si2–O7", "group": "OH", "length_ang": 1.596, "bond_order": 0.81, "charge": -0.9, "hydrogen_bonds_accepted": 1, "angle_from_the_leaving_atom": 81}]}, {"point": "the products' complex", "molecules": "SiHOF₃ + HSO₄⁻ + SiH₄O + H₃O⁺ + 2 H₂O", "free_energy_at_25_C_kJ_per_mol": {"ωB97M-V": 32.8, "PBE0-D3(BJ)": 31.7, "r²SCAN-D4": 27.9, "LC-ωPBE-D3(BJ)": 34.4, "ωB97M-V in C-PCM": 34.7}, "energy_without_thermal_terms_by_ωB97M-V_kJ_per_mol": -20.5, "centre": "Si2", "centre's_charge": 2.12, "centre's_neighbours": [{"atoms": "Si2–O5", "group": "OH(Si), which leaves", "length_ang": 3.274, "bond_order": 0, "charge": -0.86, "hydrogen_bonds_accepted": 1}, {"atoms": "Si2–F1", "group": "F", "length_ang": 1.589, "bond_order": 0.65, "charge": -0.57, "hydrogen_bonds_accepted": 0}, {"atoms": "Si2–F3", "group": "F", "length_ang": 1.586, "bond_order": 0.65, "charge": -0.57, "hydrogen_bonds_accepted": 0}, {"atoms": "Si2–F4", "group": "F", "length_ang": 1.591, "bond_order": 0.65, "charge": -0.57, "hydrogen_bonds_accepted": 0}, {"atoms": "Si2–O7", "group": "OH", "length_ang": 1.582, "bond_order": 0.86, "charge": -0.93, "hydrogen_bonds_accepted": 0}], "imaginary_modes_counted_as_real_per_cm": ["95i"]}], "barrier": {"at_25_C_kJ_per_mol": {"ωB97M-V": 45.8, "PBE0-D3(BJ)": 50.7, "r²SCAN-D4": 46.5, "LC-ωPBE-D3(BJ)": 49.2, "ωB97M-V in C-PCM": 54.8}, "range_over_the_methods_kJ_per_mol": 9.0, "that_range_as_percent_of_ωB97M-V's_barrier": 20, "by_ωB97M-V_it_runs": "from the separate reactants to saddle 3", "its_parts_by_ωB97M-V_kJ_per_mol": {"energy_in_a_vacuum": 2.6, "the_continuum": -13.3, "zero_point_energy": -0.5, "thermal_enthalpy": -2.5, "minus_T_times_entropy": 59.5}, "the_same_rise_by_the_structures'_B3LYP-D4_kJ_per_mol": 42.7}, "rates": [{"celsius": 25, "barrier_by_ωB97M-V_kJ_per_mol": 45.8, "log10_of_the_rate_per_second_with_1_mol_per_L_of_etchant_with_its_parts_together": {"ωB97M-V": 4.8, "PBE0-D3(BJ)": 3.9, "r²SCAN-D4": 4.6, "LC-ωPBE-D3(BJ)": 4.2, "ωB97M-V in C-PCM": 3.2}}, {"celsius": 80, "barrier_by_ωB97M-V_kJ_per_mol": 56.9, "log10_of_the_rate_per_second_with_1_mol_per_L_of_etchant_with_its_parts_together": {"ωB97M-V": 4.5, "PBE0-D3(BJ)": 3.9, "r²SCAN-D4": 4.5, "LC-ωPBE-D3(BJ)": 4.1, "ωB97M-V in C-PCM": 3.1}}, {"celsius": 160, "barrier_by_ωB97M-V_kJ_per_mol": 73.0, "log10_of_the_rate_per_second_with_1_mol_per_L_of_etchant_with_its_parts_together": {"ωB97M-V": 4.2, "PBE0-D3(BJ)": 3.8, "r²SCAN-D4": 4.3, "LC-ωPBE-D3(BJ)": 4.0, "ωB97M-V in C-PCM": 3.1}}], "ways_into_side_wells": [{"from": "intermediate 1", "to": "an adduct", "point": "saddle 4", "what": "Between the two ends of its descents, Si2–O13 forms.", "unstable_mode_per_cm": "56i", "that_mode_mostly_changes": ["Si2–O13"], "free_energy_at_25_C_kJ_per_mol": {"ωB97M-V": 57.9, "PBE0-D3(BJ)": 66.9, "r²SCAN-D4": 56.2, "LC-ωPBE-D3(BJ)": 62.2, "ωB97M-V in C-PCM": 67.5}, "energy_without_thermal_terms_by_ωB97M-V_kJ_per_mol": -9.8, "centre": "Si2", "centre's_charge": 2.01, "centre's_neighbours": [{"atoms": "Si2–O5", "group": "O(Si), which leaves", "length_ang": 1.66, "bond_order": 0.69, "charge": -1.02, "hydrogen_bonds_accepted": 0}, {"atoms": "Si2–F1", "group": "F", "length_ang": 1.671, "bond_order": 0.54, "charge": -0.62, "hydrogen_bonds_accepted": 0, "angle_from_the_leaving_atom": 92}, {"atoms": "Si2–F3", "group": "F", "length_ang": 1.661, "bond_order": 0.55, "charge": -0.63, "hydrogen_bonds_accepted": 0, "angle_from_the_leaving_atom": 91}, {"atoms": "Si2–F4", "group": "F", "length_ang": 1.626, "bond_order": 0.59, "charge": -0.6, "hydrogen_bonds_accepted": 0, "angle_from_the_leaving_atom": 108}, {"atoms": "Si2–O13", "group": "OH₂", "length_ang": 2.877, "bond_order": 0.06, "charge": -0.69, "hydrogen_bonds_accepted": 1, "angle_from_the_leaving_atom": 78}, {"atoms": "Si2–O14", "group": "OH₂", "length_ang": 1.792, "bond_order": 0.5, "charge": -0.69, "hydrogen_bonds_accepted": 0, "angle_from_the_leaving_atom": 151}]}, {"from": "an adduct", "to": "an adduct", "point": "saddle 5", "what": "Between the two ends of its descents, H21 moves from O7 to O5.", "unstable_mode_per_cm": "230i", "that_mode_mostly_changes": ["O7–H21", "O5–H21"], "free_energy_at_25_C_kJ_per_mol": {"ωB97M-V": 34.5, "PBE0-D3(BJ)": 44.2, "r²SCAN-D4": 30.4, "LC-ωPBE-D3(BJ)": 34.2, "ωB97M-V in C-PCM": 42.0}, "energy_without_thermal_terms_by_ωB97M-V_kJ_per_mol": -29.4, "centre": "Si2", "centre's_charge": 1.97, "centre's_neighbours": [{"atoms": "Si2–O5", "group": "OH(Si), which leaves", "length_ang": 1.794, "bond_order": 0.49, "charge": -0.88, "hydrogen_bonds_accepted": 0}, {"atoms": "Si2–F1", "group": "F", "length_ang": 1.665, "bond_order": 0.53, "charge": -0.62, "hydrogen_bonds_accepted": 0, "angle_from_the_leaving_atom": 90}, {"atoms": "Si2–F3", "group": "F", "length_ang": 1.685, "bond_order": 0.51, "charge": -0.6, "hydrogen_bonds_accepted": 1, "angle_from_the_leaving_atom": 89}, {"atoms": "Si2–F4", "group": "F", "length_ang": 1.653, "bond_order": 0.56, "charge": -0.62, "hydrogen_bonds_accepted": 0, "angle_from_the_leaving_atom": 94}, {"atoms": "Si2–O13", "group": "OH₂", "length_ang": 1.856, "bond_order": 0.42, "charge": -0.68, "hydrogen_bonds_accepted": 0, "angle_from_the_leaving_atom": 91}, {"atoms": "Si2–O14", "group": "OH₂", "length_ang": 1.834, "bond_order": 0.46, "charge": -0.69, "hydrogen_bonds_accepted": 0, "angle_from_the_leaving_atom": 176}], "other_changing_bonds": [{"atoms": "O5–H21", "length_ang": 1.148, "bond_order": 0.47}, {"atoms": "O7–H21", "length_ang": 1.279, "bond_order": 0.35}]}], "net_reaction": {"about": "That bond's reaction with the neutral reagent, between separate molecules in the continuum with no explicit water, each at 1 mol/L but for water, which is pure. Against eight measured equilibria, ωB97M-V's net reactions are 28 kJ/mol (109%) too favourable for the four in which HF replaces a borate's OH, and 6 (47%) off on average for the rest.", "smiles": "F[Si](F)(F)O[SiH3] + O >> O[SiH3] + O[Si](F)(F)F", "free_energy_at_25_C_kJ_per_mol": {"ωB97M-V": 1.5, "PBE0-D3(BJ)": 1.7, "r²SCAN-D4": 0.1, "LC-ωPBE-D3(BJ)": 3.7, "CCSD(T)": 4.0, "ωB97M-V in C-PCM": 2.2}, "energy_without_thermal_terms_by_ωB97M-V_kJ_per_mol": 16.2}, "other_saddles_or_held_points": {"about": "These are the structures' own B3LYP-D4 energies, with no thermal terms, above the reactants' complex. None is on the paths above.", "list": [{"between": ["the products' complex", "an adduct"], "is_a_saddle": true, "energy_kJ_per_mol": 34.5, "changing_bonds_ang": ["Si–O 2.62", "O–H 1.12", "O–H 1.36", "O–H 1.32", "O–H 1.09"]}]}, "starts_in_the_search": 9434, "series": ["Si–OSiH₃, with OH or F on the centre, in which what changes is the number of F groups on the centre", "Si–OSiH₃, with F or OSiH₃ on the centre, in which what changes is the number of OSiH₃ groups on the centre", "SiF₃ bound to another Si through O, in which what changes is the group that leaves", "Si–OSiH₃, with F or CH₃ on the centre, in which what changes is the number of CH₃ groups on the centre", "SiF₃ bound to SiH₃ through a bridge, in which what changes is the bridge", "SiF₃–OSiH₃ with each etchant"], "structures_ang": {"the separate cluster": ["F -0.840 -1.371 2.127", "Si -1.008 -0.107 1.184", "F -0.867 1.173 2.108", "F -2.503 -0.129 0.655", "O 0.038 -0.112 0.014", "Si 1.081 0.096 -1.262", "H 1.416 1.532 -1.351", "H 0.395 -0.367 -2.486", "H 2.287 -0.714 -0.989"], "the reactants' complex": ["F -4.269 1.040 -1.407", "Si -2.832 0.407 -1.131", "F -1.957 0.876 -2.366", "F -2.323 1.149 0.174", "O -3.006 -1.154 -0.983", "Si -2.438 -2.699 -0.731", "O 1.241 1.532 2.102", "O 1.303 0.894 -1.713", "S 0.917 -0.508 -1.528", "O 2.160 -1.226 -0.835", "O -0.214 -0.646 -0.602", "O 0.738 -1.243 -2.762", "O 3.303 0.188 1.136", "O -0.307 -0.477 2.113", "O 0.502 2.823 0.040", "H -1.808 -2.788 0.601", "H -1.504 -3.077 -1.808", "H -3.637 -3.566 -0.777", "H 0.558 0.755 2.181", "H 2.091 1.086 1.799", "H 1.035 3.617 -0.126", "H 2.555 -0.677 -0.095", "H 4.037 0.731 0.800", "H 3.705 -0.415 1.785", "H -0.320 -0.619 1.136", "H -1.227 -0.296 2.362", "H 0.763 2.176 -0.662", "H 0.934 2.114 1.300"], "saddle 1": ["F -2.903 0.444 -1.206", "Si -2.020 -0.650 -1.969", "F -3.006 -0.861 -3.244", "F -2.129 -2.130 -1.371", "O -0.667 -0.214 -2.677", "Si 0.814 0.229 -3.246", "O -1.835 -0.830 2.434", "O 1.139 1.887 2.201", "S 1.425 2.269 0.802", "O 0.035 2.176 0.029", "O 2.329 1.314 0.162", "O 1.809 3.656 0.663", "O -0.828 -0.347 -0.077", "O 0.728 -0.587 2.852", "O 1.633 -1.362 0.547", "H 1.856 -0.536 -2.528", "H 0.861 -0.083 -4.693", "H 0.992 1.681 -3.032", "H -2.248 -1.687 2.631", "H -2.396 -0.162 2.864", "H -1.325 -0.518 0.760", "H -0.306 1.230 0.009", "H -0.011 -0.896 0.001", "H 2.101 -0.532 0.300", "H -0.277 -0.716 2.787", "H 1.126 -1.070 2.052", "H 2.204 -2.104 0.296", "H 0.898 0.401 2.653"], "intermediate 1": ["F 0.601 -1.034 2.009", "Si 0.771 0.616 1.584", "F 0.731 2.232 1.184", "F 1.295 0.939 3.084", "O 1.880 0.267 0.413", "Si 2.932 -0.997 0.134", "O -1.038 0.642 -2.078", "O -2.438 -3.551 -0.502", "S -1.585 -2.488 -0.037", "O -0.496 -3.233 0.861", "O -0.841 -1.788 -1.087", "O -2.259 -1.530 0.861", "O 1.322 1.517 -2.020", "O -0.936 0.592 1.291", "O -2.172 2.228 -0.264", "H 3.862 -0.531 -0.918", "H 2.197 -2.191 -0.334", "H 3.675 -1.308 1.376", "H -1.557 1.237 -1.459", "H -0.057 1.016 -2.087", "H -1.012 -0.278 -1.671", "H 0.049 -2.562 1.337", "H 1.628 1.256 -1.124", "H 1.352 2.487 -2.038", "H -1.478 -0.276 1.185", "H -1.398 1.335 0.773", "H -1.891 3.158 -0.320", "H -3.138 2.244 -0.154"], "saddle 2": ["F -0.870 2.118 0.903", "Si 0.163 2.183 -0.492", "F 1.286 2.247 -1.741", "F 0.229 3.796 -0.308", "O -1.017 1.515 -1.411", "Si -1.136 0.747 -2.868", "O 0.696 -0.043 2.631", "O 1.307 -2.661 -0.086", "S -0.071 -2.720 0.402", "O -0.032 -2.499 1.971", "O -0.693 -4.013 0.240", "O -0.869 -1.602 -0.146", "O -2.285 -0.002 1.162", "O 1.252 1.189 0.365", "O 2.690 -0.450 -0.678", "H -2.435 0.036 -2.881", "H -0.031 -0.223 -3.046", "H -1.106 1.737 -3.971", "H 1.469 -0.034 3.222", "H -0.025 0.363 3.142", "H -1.732 -0.712 0.630", "H 0.277 -1.573 2.221", "H -1.794 0.874 1.083", "H -3.154 0.100 0.730", "H 1.963 0.463 -0.166", "H 0.997 0.796 1.252", "H 2.190 -1.298 -0.517", "H 2.732 -0.336 -1.642"], "intermediate 2": ["F -0.179 -1.602 1.385", "Si 0.329 -0.050 1.931", "F 0.834 1.454 2.511", "F 0.640 -0.718 3.385", "O -1.214 0.543 1.619", "Si -1.834 2.072 1.945", "O -2.663 -0.768 -0.051", "O -1.109 -1.421 -1.959", "S 0.080 -2.287 -1.883", "O -0.156 -3.271 -0.655", "O 0.229 -3.159 -3.021", "O 1.284 -1.511 -1.552", "O 1.963 0.908 -2.740", "O 1.496 0.024 0.743", "O 2.205 2.074 -0.546", "H -1.776 2.352 3.395", "H -3.242 2.007 1.496", "H -1.108 3.104 1.174", "H -2.044 -1.055 -0.821", "H -3.048 -1.571 0.346", "H -2.088 -0.298 0.660", "H -0.180 -2.753 0.191", "H 2.795 0.824 -3.233", "H 1.737 -0.002 -2.435", "H 1.458 -0.640 0.017", "H 1.916 1.299 0.081", "H 1.548 2.789 -0.464", "H 2.128 1.657 -1.519"], "saddle 3": ["F 2.077 1.251 -1.820", "Si 1.086 -0.083 -1.634", "F 0.901 -0.200 -3.252", "F 2.277 -0.902 -0.889", "O 0.075 -1.595 -1.495", "Si -1.208 -2.053 -2.488", "O 0.412 3.357 -0.079", "O -1.730 -0.261 0.934", "S -1.127 -0.347 2.391", "O 0.157 -1.049 2.282", "O -2.136 -1.039 3.159", "O -0.919 1.043 2.851", "O -0.045 0.734 -0.744", "O 0.529 -2.937 0.467", "O 1.037 2.516 2.254", "H -0.695 -2.679 -3.725", "H -2.017 -0.857 -2.803", "H -1.986 -3.032 -1.700", "H 1.864 2.003 2.193", "H 1.106 3.828 -0.570", "H -1.068 0.137 0.268", "H -0.361 3.947 -0.077", "H 0.129 1.691 -0.577", "H 0.287 -2.270 -0.560", "H 0.375 -2.309 1.229", "H -0.118 -3.656 0.565", "H 0.831 2.898 1.320", "H 0.266 1.864 2.500"], "intermediate 3": ["F -1.318 -1.132 2.778", "Si -0.418 -0.929 1.443", "F 0.942 -1.524 2.175", "F -0.431 -2.129 0.342", "O -2.019 -0.344 0.652", "Si -3.549 -0.055 1.354", "O 0.230 0.526 1.043", "O 0.492 1.450 -2.499", "S -0.865 1.658 -1.980", "O -1.543 0.368 -1.736", "O -1.641 2.586 -2.766", "O -0.725 2.345 -0.560", "O 1.719 -2.415 -1.485", "O 2.443 0.017 -1.547", "O 2.902 0.835 0.910", "H -3.383 0.918 2.450", "H -4.091 -1.339 1.835", "H -4.353 0.500 0.247", "H -0.330 1.696 0.110", "H 1.211 0.631 1.142", "H 0.981 -2.503 -0.853", "H -1.897 -0.083 -0.333", "H 2.416 -3.004 -1.154", "H 2.665 0.332 -0.614", "H 2.158 -0.978 -1.502", "H 1.658 0.559 -1.883", "H 3.497 0.276 1.438", "H 3.248 1.739 0.990"], "held point 1": ["F -1.360 -0.962 2.859", "Si -0.089 -1.449 2.053", "F 0.911 -2.097 3.104", "F -0.546 -2.637 1.111", "O -2.641 -0.575 0.036", "Si -3.708 0.367 0.875", "O 0.597 -0.232 1.283", "O 1.023 2.061 -1.782", "S -0.385 1.953 -1.377", "O -0.946 0.641 -1.736", "O -1.190 3.079 -1.787", "O -0.416 2.019 0.213", "O 0.708 -1.624 -1.955", "O 2.628 -0.002 -1.696", "O 3.172 -0.117 0.877", "H -3.023 1.352 1.747", "H -4.509 -0.560 1.707", "H -4.605 1.110 -0.049", "H -0.032 1.193 0.620", "H 1.599 -0.189 1.160", "H 0.635 -2.050 -2.824", "H -2.056 -0.146 -0.629", "H 0.009 -0.932 -1.938", "H 2.939 -0.061 -0.739", "H 1.930 -0.764 -1.834", "H 2.072 0.842 -1.754", "H 3.677 -0.885 1.195", "H 3.605 0.665 1.260"], "the products' complex": ["F -1.367 -0.929 2.970", "Si -1.386 -1.692 1.576", "F 0.118 -1.856 1.100", "F -1.892 -3.158 1.931", "O 0.131 1.187 1.210", "Si 0.114 1.964 2.689", "O -2.353 -1.005 0.529", "O 0.210 1.317 -2.525", "S -1.200 1.277 -2.109", "O -1.617 -0.108 -1.805", "O -2.091 1.966 -3.011", "O -1.307 2.077 -0.754", "O 0.023 -2.383 -2.030", "O 1.844 -0.614 -1.911", "O 2.476 -0.009 0.541", "H 0.862 3.243 2.606", "H 0.735 1.103 3.721", "H -1.307 2.232 2.995", "H -0.715 1.697 -0.018", "H -2.073 -0.632 -0.357", "H -0.693 -1.713 -2.056", "H 0.983 0.757 0.936", "H -0.016 -2.841 -2.885", "H 2.129 -0.451 -0.951", "H 1.205 -1.428 -1.942", "H 1.256 0.172 -2.165", "H 2.682 -0.751 1.134", "H 3.250 0.578 0.580"], "saddle 4": ["F 1.091 -0.887 1.801", "Si 1.121 0.774 1.619", "F 0.897 2.315 1.040", "F 1.137 1.149 3.200", "O 2.695 0.761 1.091", "Si 3.866 -0.382 0.911", "O -1.358 0.955 -1.987", "O -2.380 -3.721 -0.432", "S -1.711 -2.441 -0.464", "O -2.489 -1.547 -1.598", "O -1.918 -1.618 0.725", "O -0.321 -2.494 -0.898", "O 0.822 0.038 -1.146", "O -0.635 0.587 1.314", "O -2.107 2.392 0.058", "H 4.153 -1.068 2.196", "H 5.090 0.318 0.454", "H 3.480 -1.393 -0.104", "H -1.707 1.573 -1.265", "H -0.396 0.653 -1.688", "H -1.903 0.127 -1.939", "H -2.525 -2.028 -2.448", "H 1.605 0.121 -1.713", "H 0.611 -0.923 -1.103", "H -1.067 -0.300 1.120", "H -1.173 1.326 0.905", "H -1.823 3.321 0.077", "H -3.055 2.396 0.275"], "saddle 5": ["F -0.278 2.105 1.805", "Si 0.117 0.548 1.364", "F 0.484 -0.967 0.727", "F 0.228 0.018 2.927", "O -1.627 0.157 1.217", "Si -2.913 0.970 1.968", "O -2.291 -1.286 -0.615", "O 0.201 -2.965 -2.601", "S 0.767 -1.633 -2.649", "O 1.878 -1.549 -1.481", "O 1.514 -1.304 -3.839", "O -0.239 -0.604 -2.282", "O 0.161 1.157 -0.388", "O 1.899 0.981 1.401", "O 3.356 0.744 -0.661", "H -2.592 1.145 3.397", "H -4.075 0.076 1.784", "H -3.150 2.268 1.304", "H -1.619 -1.137 -1.327", "H -2.238 -2.229 -0.382", "H -1.925 -0.563 0.374", "H 1.442 -1.528 -0.595", "H -0.255 2.013 -0.585", "H 0.014 0.527 -1.160", "H 2.402 0.632 2.156", "H 2.488 0.901 0.549", "H 3.294 1.518 -1.243", "H 2.959 0.005 -1.166"]}, "run_times": ["search by a learned potential (OrbMol-v2) plus a model of solvation (28 atoms): 650 s on 32 vCPUs (AMD EPYC).", "convergence of saddles, with the descents to their ends, by B3LYP-D4 in C-PCM water, in PySCF, 9 runs (28 atoms): 363 to 2,985 s each on 16 vCPUs (AMD EPYC).", "relaxation of the lowest candidates by B3LYP-D4 in C-PCM water, in PySCF, 7 runs (28 atoms): 216 to 855 s each on 16 vCPUs (AMD EPYC, Intel Xeon).", "vibrations by B3LYP-D4 in C-PCM water, in PySCF, 12 runs (28 atoms): 606 to 1,144 s each on 32 vCPUs (AMD EPYC, Intel Xeon).", "def2-TZVPD single points in PySCF, in four functionals in SMD water, and in ωB97M-V also in C-PCM and a vacuum, 13 runs (28 atoms): 574 to 1,225 s each on 8 vCPUs (AMD EPYC, Intel Xeon).", "search by a learned potential (OrbMol-v2) plus a model of solvation, 4 runs (3 to 9 atoms): 10 to 175 s each on 4 vCPUs (AMD EPYC).", "relaxation of the lowest candidates by B3LYP-D4 in C-PCM water, in PySCF, 4 runs (3 to 9 atoms): 16 to 142 s each on 4 vCPUs (AMD EPYC).", "vibrations by B3LYP-D4 in C-PCM water, in PySCF, 4 runs (3 to 9 atoms): 7 to 130 s each on 4 vCPUs (AMD EPYC).", "search by a learned potential (OrbMol-v2) plus a model of solvation, 3 runs (19 atoms): 302 to 861 s each on 16 vCPUs (AMD EPYC, Intel Xeon).", "relaxation of the lowest candidates by B3LYP-D4 in C-PCM water, in PySCF, 5 runs (19 atoms): 45 to 257 s each on 8 vCPUs (AMD EPYC, Intel Xeon).", "vibrations by B3LYP-D4 in C-PCM water, in PySCF, 2 runs (19 atoms): 285 to 289 s each on 16 vCPUs (AMD EPYC).", "def2-TZVPD single points in PySCF, in four functionals in SMD water, and in ωB97M-V also in C-PCM and a vacuum, 6 runs (3 to 19 atoms): 18 to 409 s each on 4 vCPUs (AMD EPYC, Intel Xeon)."]}